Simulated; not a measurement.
{"formula": "TlNiCl3", "space_group": "P6_3/mmc", "property": "a calculation that gave no result", "of": {"calculation": "magnetocrystalline anisotropy", "settings": {"functional": "r2SCAN", "self-consistent": false}}, "method": {"name": "magnetocrystalline anisotropy, for the crystal as relaxed in r²SCAN+U (U = 2.4 eV on Ni)", "program": "dft"}, "notes": ["The remaining notes are on the crystal's structure and ground state.", "In our tests on five chlorides and bromides, the gap in r²SCAN with a U was up to 1.5 eV too narrow.", "r²SCAN+U can choose the wrong magnetic order, or give one to a crystal that really has none."], "structure": {"cell": {"a": 6.886, "c": 5.883}, "sites": [["Tl", "2c", "1/3", "2/3", 0.25], ["Ni", "2a", 0, 0, 0], ["Cl", "6h", 0.84, 0.68, 0.25]], "relaxed_in": "r²SCAN+U (U = 2.4 eV on Ni)", "starting_structure": "a calculated one from the Materials Project"}, "ground_state": {"method": "r²SCAN+U", "program": "dft", "energy_above_hull_meV_per_atom": 0, "magnetic_order": "antiferromagnetic"}, "notes_on_the_results": {"notes": ["The anisotropy is not settled, since the spins' response to spin–orbit coupling comes out unstable. An unstable response may be the method's fault, or the calculated collinear order may be no minimum."]}, "run_times": {"this_calculation": ["r²SCAN single point with force-theorem magnetic anisotropy, stopped by an error, 3 runs (20 atoms, 24 k-points, spin-polarised): 24 s to 2.1 min each on 16 vCPUs (AMD EPYC), summing to 3.0 min."]}}